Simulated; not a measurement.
{"formula": "TlAgSn2Cl6", "space_group": "P1", "property": "electric field gradients and quadrupole couplings", "method": {"name": "r²SCAN+rVV10", "program": "dft", "known_error": "In our tests on 74 crystals, 83 quadrupole couplings of various elements lay typically 10% from the measured ones, and within 25% four times in five, though small ones can be far off."}, "notes": ["The gradients are for atoms at rest. Vzz is the tensor's principal value of largest size. A coupling is the size of eQVzz/h, for the isotope's tabulated quadrupole moment Q (Stone, IAEA, INDC(NDS)-0833, 2021). A site's number counts its element's sites in the structure's order.", "Spin–orbit coupling is left out, which can move the gradients at and beside Tl and Sn. In our tests it moved some heavy elements' by next to nothing, and Bi's in Bi₂Se₃ by over half.", "We haven't compared a gradient at Tl with measurement, so the known error doesn't cover it.", "The remaining notes are on the crystal's structure and ground state.", "r²SCAN+rVV10 puts Cu's and Ag's filled d levels too high, so such a compound's gap is typically 1 to 2 eV too narrow, and can close.", "With spin–orbit coupling a gap in r²SCAN+rVV10 is usually too narrow, so it needn't be nearer the real one than the gap without."], "caution": "Some of these results are doubtful; see the notes after them.", "values": {"sites": {"Tl": {"Vzz_1e21_V_per_m2": 4.76, "asymmetry": 0.93}, "Ag": {"Vzz_1e21_V_per_m2": 6.58, "asymmetry": 0.16}, "Sn1": {"Vzz_1e21_V_per_m2": -12.8, "asymmetry": 0.2}, "Sn2": {"Vzz_1e21_V_per_m2": -16.5, "asymmetry": 0.2}, "Cl1": {"Vzz_1e21_V_per_m2": -9.81, "asymmetry": 0.74, "Vzz_axis": "at 88° to its shortest bond (to Sn)", "isotope": "35Cl", "quadrupole_coupling_size_MHz": 19.4, "highest_NQR_line_MHz": 10.5}, "Cl2": {"Vzz_1e21_V_per_m2": 10.3, "asymmetry": 0.2, "Vzz_axis": "towards a neighbouring Sn", "isotope": "35Cl", "quadrupole_coupling_size_MHz": 20.3, "highest_NQR_line_MHz": 10.2}, "Cl3": {"Vzz_1e21_V_per_m2": -8.62, "asymmetry": 0.83, "Vzz_axis": "at 87° to its shortest bond (to Sn)", "isotope": "35Cl", "quadrupole_coupling_size_MHz": 17.0, "highest_NQR_line_MHz": 9.43}, "Cl4": {"Vzz_1e21_V_per_m2": 10.3, "asymmetry": 0.48, "Vzz_axis": "towards a neighbouring Sn", "isotope": "35Cl", "quadrupole_coupling_size_MHz": 20.4, "highest_NQR_line_MHz": 10.6}, "Cl5": {"Vzz_1e21_V_per_m2": 7.0, "asymmetry": 0.27, "Vzz_axis": "towards a neighbouring Sn", "isotope": "35Cl", "quadrupole_coupling_size_MHz": 13.8, "highest_NQR_line_MHz": 7.0}, "Cl6": {"Vzz_1e21_V_per_m2": 8.72, "asymmetry": 0.45, "Vzz_axis": "towards a neighbouring Sn", "isotope": "35Cl", "quadrupole_coupling_size_MHz": 17.2, "highest_NQR_line_MHz": 8.9}}}, "structure": {"cell": {"a": 6.41, "b": 6.525, "c": 7.815, "alpha": 70.57, "beta": 70.29, "gamma": 69.08}, "sites": [["Tl", "1a", 0, 0, 0], ["Ag", "1a", 0.5749, 0.401, 0.5112], ["Sn", "1a", 0.2526, 0.3095, 0.2295], ["Sn", "1a", 0.7764, 0.734, 0.7037], ["Cl", "1a", 0.2585, 0.6521, 0.3176], ["Cl", "1a", 0.5296, 0.0402, 0.8738], ["Cl", "1a", 0.4045, 0.6139, 0.7875], ["Cl", "1a", 0.6553, 0.004, 0.4069], ["Cl", "1a", 0.8639, 0.5244, 0.1382], ["Cl", "1a", 1.0101, 0.1991, 0.5653]], "relaxed_in": "r²SCAN+rVV10", "starting_structure": "a calculated one from the Alexandria database"}, "ground_state": {"method": "r²SCAN+rVV10", "program": "dft", "energy_above_hull_meV_per_atom": 55, "magnetic_order": "none"}, "notes_on_the_results": {"notes": ["By Löwdin's projections, Cl1's p orbital along the axis of Vzz holds 1.93 electrons, and the two across it 1.76 each on average; Cl2's p orbital along the axis of Vzz holds 1.67 electrons, and the two across it 1.88 each on average; Cl4's p orbital along the axis of Vzz holds 1.67 electrons, and the two across it 1.89 each on average. These counts move charge from anions to cations, so they compare only between sites with like neighbours, and to about 0.03 electron. In our tests such counts followed large changes of a gradient, but not always those of about 10%.", "Where the asymmetry is near 1, Vzz's sign and axis say little.", "The remaining notes are on the crystal's structure and ground state.", "The crystal's relaxation moved far from the starting structure."]}, "run_times": {"this_property": ["r²SCAN+rVV10 single point with electric field gradients (10 atoms, 168 k-points): 17 s on 16 vCPUs (Intel Xeon).", "r²SCAN+rVV10 single point (10 atoms, 168 k-points): 38 s on 16 vCPUs (Intel Xeon).", "Together these used 15 vCPU-minutes."]}}